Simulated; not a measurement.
{"formula": "Ba2Au6GaSi2", "space_group": "R-3m", "property": "optical response and colour of a metal", "method": {"name": "r²SCAN", "program": "dft", "known_error": "In our tests on 21 metals, its reflectance near 633 nm missed the measured one by 4 percentage points in the median, but by 19 to 28 in copper, TiN and AuAl₂, and in an earlier test by 38 in VN."}, "notes": ["The spectrum is that of independent particles, without local fields or spin–orbit coupling. The free electrons' damping isn't calculated, but taken as 0.1 eV. The transitions between bands are smeared by 0.1 eV, and their lifetimes, which would smooth peaks and dips, are left out.", "A reflectance is a flat surface's at normal incidence, and the colour is that of its mirror reflection in daylight. They and ε are means over polarisations. The film is free-standing and has that mean ε, and the sunlight is AM1.5G. The sphere is far smaller than the wavelength, and a value for a range is a mean over photon energy. The dip is the lowest clear local minimum from 390 to 750 nm, and its place is only rough.", "r²SCAN puts the filled d bands of Au too high, so any transitions from them begin too low, in a true metal by some tenths of an eV.", "The lowest plasmon is taken as the first energy at which ε₁ rises through zero with an ε₂ under 2, or under 5 if that zero is sharp. The strongest peak of energy loss can lie far higher. Over 8 eV ε₁ often grazes zero, so the plasmon can be many eV wide, and another zero could have counted. Its energy hasn't been tested against measurement."], "structure": {"cell": {"a": 6.924, "c": 19.93}, "sites": [["Ba", "6c", 0, 0, 0.2676], ["Au", "18h", 0.1362, 0.8638, 0.0995], ["Ga", "3a", 0, 0, 0], ["Si", "6c", 0, 0, 0.4407]], "relaxed_in": "r²SCAN", "starting_structure": "a calculated one from the Alexandria database"}, "values": {"unscreened_plasma_energy_of_free_electrons_eV": 3.26, "least_unscreened_plasma_energy_over_polarisations_eV": 3.08, "polarisation_of_plasmon_and_onset": "none, as they are those of the mean ε", "lowest_plasmon_eV": 10.22, "interband_onset_eV": null, "reflectance_percent": {"450 nm": 45, "550 nm": 53, "633 nm": 54, "650 nm": 53}, "permittivity_at_633_nm": {"ε1": -2.6, "ε2": 15}, "dip_in_reflectance": {"wavelength_nm": 400, "reflectance_percent": 35}, "interband_ε2": {"0.5 eV": 51, "0.75 eV": 41, "1 eV": 27, "1.25 eV": 24, "1.5 eV": 23, "2 eV": 15, "3 eV": 6.9, "5 eV": 5.5}, "plasmonic_quality_−ε1/ε2_at_633_nm": 0.17, "colour_CIELAB": {"L*": 78, "a*": -2, "b*": 8, "C*": 9}, "sunlight_absorbed_by_an_opaque_piece_percent": 44, "daylight_through_a_10_nm_film_percent": 33, "width_of_hyperbolic_range_eV": 0.0, "absorption_of_a_small_sphere_in_water_um2_per_um3": {"400 to 700 nm": 25, "700 to 1350 nm": 6.1}, "mean_interband_ε2_from_800_to_2500_nm": 32}, "ground_state": {"method": "r²SCAN", "program": "dft", "energy_above_hull_meV_per_atom": 83, "magnetic_order": "none"}, "notes_on_the_results": {"notes": ["The free electrons' plasma energy is 3.26 eV (3.4 across c and 3.1 along c). The mean ε₁ first rises through zero at 3.04 eV, but with an ε₂ of 7.0 that is too damped to count as a plasmon. The lowest zero that is sharp, or has little loss, is the plasmon at 10.22 eV.", "Up to 8 eV, the mean ε₂ of the transitions between bands has a local peak of 8.8 at 3.4 eV. It is already over 1 at 0.3 eV, the lowest energy that is looked at, so no onset is given. A clear window, in which it stays under 1 just above the plasmon, is looked for only where the plasmon lies under 5 eV.", "Between 0.5 and 5 eV, a small sphere of it in water absorbs with its most prominent peak at 2.96 eV, where its cross-section for each volume is 39 μm² per μm³ and ε is −1.5 + 7.6i for the polarisation that absorbs most. By 5 eV that cross-section has risen further, to 81. The sphere's plasmon needs ε₁ near −3.5 and a small ε₂.", "From 0.68 eV to 1.67 eV, ε₁ is negative for one polarisation and positive for another, and that is the widest of several such stretches. But to count as hyperbolic it has to be larger in size than ε₂ in both, and no such range is 0.05 eV wide. Within that stretch it comes nearest at 1.33 eV, where ε is −8.3 + 25i across c and 6.4 + 19i along c."]}, "run_times": {"this_property": ["r²SCAN single point with independent-particle optics (11 atoms, 245 k-points, 166 bands, k·p interpolation between the k-points): 1.9 min on 4 vCPUs (Intel Xeon)."]}}